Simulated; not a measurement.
{"fragment": "Ir(C2H4)2(acac)", "formula": "IrC9H15O2", "covered_by": "Al*, 8 in the cell, or 4.4 a nm²", "abbreviations": {"acac": "acetylacetonate, C5H7O2"}, "face": "Ir(211)", "about": "Part of a network of reactions for the thermal atomic layer deposition of Ir on itself. The slab was cut from the crystal at rev-vdW-DF2's lattice (a = 3.859 Å), and is 8.5 Å thick, with its lowest 50% of atoms held. It has (111) terraces three atoms wide, between (100) steps. In rev-vdW-DF2's tests of this slab with Cl, CO and an adatom, a finer k-mesh than the energies' moved an energy of adsorption by up to 0.008 eV (0.4%), a wider cell (where the site was the same) by 0.009 eV (0.5%), and more held layers by 0.02 eV (1.2%), where the percentages are of those energies' mean size.", "method": "Plane-wave PAW DFT in our DFT code. rev-vdW-DF2 made the structures and vibrations, from starts that learned potentials proposed, and r²SCAN+rVV10, optB88-vdW and RPBE are single points on those structures. optB88-vdW is close kin to rev-vdW-DF2, so their agreement shows little. RPBE has no dispersion, so it binds large fragments too weakly, to the slab and to each other. A star marks what is adsorbed. Energies are electronic, with no zero-point energy unless they say so. PET-MAD ran with D3 dispersion. The slab is Ir120, with its lowest 60 atoms held, in a cell of 1.82 nm² by 27.5 Å, with a dipole correction. Its k-mesh is 2×2 shifted for structures and 2×2 shifted for energies, which are extrapolated from a Gaussian smearing of 0.2 eV. Each energy had a search for lower electronic states. rev-vdW-DF2's also tested for a magnet, and the other methods have spin only where it found one. In a bond or a structure the slab's atoms are marked (s) and the layer's (l), and z is from the slab's highest atom under the layer alone. Atoms count as bonded within 1.22 times the sum of their covalent radii plus 0.1 Å, and hollows of different stacking aren't told apart. Wavenumbers are with the slab held still, so by the reduced mass the stretch of a bond to one of its atoms is too low, by up to about half where that atom is much the lighter. The layer is held still too, so the stretch of a heavy atom's bond to one of its light atoms can be several times too low. The layer serves as the surface. Its atoms stay near their places in the lowest arrangement found in which all touch the slab, and none of the slab's moves by over about 1.8 Å. Each energy is taken against that layer alone. Whatever the equation names is added to the whole layer. Whether such a layer would form, or last at a process's temperature, isn't tested here.", "the_layer_alone_in_rev-vdW-DF2": {"copies_by_their_bonds": {"Al to 5 Ir": 8}, "contacts_of_bonding_length_between_copies": {"Al–Al": 6}}, "known_errors": ["Against 9 binding energies of H, O and small molecules on Ru, Rh and Ir, derived from measurements, the mean absolute error was 0.33 eV (29% of the mean size) in rev-vdW-DF2, 0.49 (43%) in r²SCAN+rVV10, 0.33 (29%) in optB88-vdW and 0.29 (25%) in RPBE. In rev-vdW-DF2, all of them were too strong. RPBE's error is mostly that of NH₃ and two alkanes, which it binds too weakly or not at all. In rev-vdW-DF2, 7 differences between them of over 0.2 eV (0.61 on average) were 25% off, and 100% had the right sign. So rev-vdW-DF2 missed our pass mark (0.2 eV and 25%, with differences under 50% off and 85% right in sign). Trends between faces are barely tested. No measured case had a halogen, a precursor or a large ligand, or was on Mo or a compound.", "In all 26 whole reactions that were checked against tabulated enthalpies (of metal halides, carbonyls and RuO₄), all four methods put the way from the gaseous precursor to the film too far uphill, by a mean 1.6 to 1.9 eV a molecule (47% to 57% of the mean size). Their spread doesn't show this error, and how it's shared among the steps is unknown.", "That check is of clean faces. Among spectators only two values were checked, water's binding among O on Ru and CO's barrier to burning among O on Rh (with 0.44 of a layer, against the measured 0.5), and the mean absolute error was 0.18 eV (20% of the mean size) in rev-vdW-DF2, 0.33 (37%) in r²SCAN+rVV10, 0.18 (21%) in optB88-vdW and 0.27 (30%) in RPBE. These are too few for a pass.", "A lower arrangement may exist. A fragment that is no step's reactant has seldom had such a start.", "Of 161 random states and tops on covered faces, a search twice as long from another seed found one lower by over 0.1 eV for 29 (18%), by 1.12 eV at most, and only a higher one for 25. It found one for 1 of the 2 that had none.", "In 14 random cases with no spin in the narrower cells, VASP's r²SCAN+rVV10 gave the saddles' heights over their two ends within 0.008 eV of this program's on average (1.0% of their mean size), and 0.04 eV at worst."], "search": "The learned potential PET-MAD relaxed 112 starts, and then 96 changes to the lowest. The starts brought the free molecule down onto the layer, and as that could bond its centre to the surface, 72 more were docked. Another learned potential relaxed the lowest again, with more starts. DFT relaxed 5 of the proposed structures. The given state is from one that was taken from the path of a step.", "reaction": "Ir(C2H4)2(acac)(g) → Ir(C2H4)2(acac)*", "its_energy_eV": {"covered": {"rev-vdW-DF2": -3.59, "r²SCAN+rVV10": -4.26, "optB88-vdW": -3.6, "RPBE": -0.95, "range": "3.31 eV, 107% of their mean size (0.67 eV without RPBE)", "signs": "agree"}}, "in_rev-vdW-DF2": {"bonded": "Ir to 1 Al and 1 Ir; C to 1 Al; C to 1 Ir (×2); O to 1 Al; C to 1 Al and 1 Ir; O to 2 Al", "bonds_to_the_slab_Å": {"Ir1–Al(l)": [2.42], "Ir1–Ir(s)": [2.88], "C2–Al(l)": [2.37], "C18–Ir(s)": [2.07], "O19–Al(l)": [1.89], "C20–Ir(s)": [2.22], "C22–Ir(s)": [2.18], "C22–Al(l)": [2.48], "O27–Al(l)": [1.9, 1.96]}, "own_bonds_Å": {"Ir1–C2": 2.14, "Ir1–C5": 2.09, "C2–C5": 1.45, "Ir1–C8": 2.2, "Ir1–C11": 2.19, "C8–C11": 1.4, "C14–C18": 1.52, "Ir1–O19": 2.18, "C18–O19": 1.46, "C18–C20": 1.48, "C20–C22": 1.43, "C22–C23": 1.51, "C22–O27": 1.45}, "bader_charge_e": -1.95, "bader_charges_e": {"Ir1": 0.16, "C2": -0.27, "C5": -0.06, "C8": -0.09, "C11": -0.1, "C14": 0.03, "C18": 0.33, "O19": -1.19, "C20": -0.09, "C22": 0.29, "C23": 0.04, "O27": -1.36}, "work_function_eV": {"the_layer_alone": 4.86, "with_it": 4.15}, "structure_Å": "Ir1 0.00 0.00 2.08; C2 -0.21 1.93 2.97; H3 -0.67 2.83 2.50; H4 0.67 2.21 3.55; C5 -1.18 0.99 3.49; H6 -2.21 1.10 3.16; H7 -1.07 0.59 4.51; C8 1.29 -0.36 3.83; H9 1.16 -1.41 4.11; H10 1.11 0.36 4.63; C11 2.10 -0.01 2.73; H12 2.53 0.98 2.64; H13 2.63 -0.78 2.16; C14 -2.24 -2.12 2.97; H15 -3.20 -2.65 2.89; H16 -1.85 -2.22 4.00; H17 -2.43 -1.06 2.75; C18 -1.26 -2.73 1.99; O19 0.08 -2.18 2.09; C20 -1.30 -4.21 2.05; H21 -2.24 -4.60 2.45; C22 -0.21 -5.13 2.12; C23 -0.31 -6.26 3.12; H24 0.40 -7.07 2.91; H25 -1.33 -6.69 3.11; H26 -0.10 -5.86 4.13; O27 1.15 -4.67 1.97; Ir(s) -2.01 0.17 0.02; Al(l) -0.12 1.91 0.60; Ir(s) -1.60 -2.49 -0.04; Al(l) 1.11 -3.09 0.79; Ir(s) -0.96 -5.18 0.08; Al(l) 1.58 -5.94 0.62"}, "notes": ["So that value says nothing of the layer's effect, and isn't given."], "doubts": ["Some of these results are doubtful; see the notes after them."], "notes_on_the_results": {"doubts": ["In rev-vdW-DF2 3 of 5 starts of Ir(C2H4)2(acac)* didn't stay as they were. The lowest of those became Ir(C2H4)2* + acac*, 1.91 eV below the given state, which may be short-lived."]}, "run_times": ["a search for a fragment's layers with the learned potential PET-MAD (160 atoms): 3,839 s on 16 vCPUs (AMD EPYC).", "anneals by molecular dynamics, and relaxations with a learned potential, and not DFT (128 atoms): 118 s on one shared H100.", "relaxations with a learned potential, and not DFT, 2 runs (128 to 155 atoms): 1 to 51 s each on one shared H100.", "rev-vdW-DF2 relaxation of a slab in our DFT code, 9 runs (128 to 155 atoms): 188 to 3,703 s each on 16 vCPUs (AMD EPYC, Intel Xeon).", "rev-vdW-DF2 single point on a slab in our DFT code, with a search for lower electronic states, 4 runs (128 to 155 atoms): 131 to 678 s each on 16 vCPUs (AMD EPYC, Intel Xeon).", "a search for a fragment's poses with the learned potential PET-MAD (155 atoms): 3,335 s on 16 vCPUs (Intel Xeon).", "r²SCAN+rVV10 single point on a slab in our DFT code, with a search for lower electronic states, 2 runs (128 to 155 atoms): 359 to 651 s each on 16 vCPUs (Intel Xeon).", "optB88-vdW single point on a slab in our DFT code, with a search for lower electronic states, 2 runs (128 to 155 atoms): 69 to 317 s each on 16 vCPUs (AMD EPYC, Intel Xeon).", "RPBE single point on a slab in our DFT code, with a search for lower electronic states, 2 runs (128 to 155 atoms): 69 to 77 s each on 16 vCPUs (AMD EPYC).", "rev-vdW-DF2 force constants of an adsorbate by finite differences in our DFT code, 5 runs (155 atoms): 1,686 to 3,853 s each on 16 vCPUs (AMD EPYC, Intel Xeon)."]}